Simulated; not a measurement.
{"formula": "CuAg3", "space_group": "C2/m", "property": "Bader charges", "method": {"name": "r²SCAN, with Bader's analysis of the density", "program": "our DFT code", "known_error": "In our tests on over 100 crystals, our DFT code's and VASP's mean charges of an element differed by 0.01 e in the median, and by about 0.3 e at most, in perchlorates, where our DFT code's match a calculation with all the electrons."}, "notes": ["Sites are numbered by element in the order of the structure's list, and are given only where an element's atoms differ by 0.05 e or more.", "A Bader charge is not an oxidation state: in a salt it's usually smaller, and in an alloy it also counts how the atoms share the space.", "Our own script averages the atoms' charges, and gives any maximum of the density on a bond between two like atoms of a non-metal or metalloid to those atoms.", "Electrons between the atoms, as in an electride, count as an atom's unless the density has a maximum there."], "caution": "The crystal's structure or ground state is in some doubt; see the notes after the results.", "structure": {"cell": {"a": 9.554, "b": 2.866, "c": 9.552, "beta": 104.38}, "sites": [["Cu", "4i", 0.1474, 0, 0.4395], ["Ag", "4i", 0.1193, 0, 0.9311], ["Ag", "4i", 0.3581, 0, 0.7987], ["Ag", "4i", 0.4034, 0, 0.3418]], "relaxed_in": "r²SCAN", "starting_structure": "a calculated one from the Open Quantum Materials Database"}, "values": {"mean_charges_e": {"Cu": 0.08, "Ag": -0.03}, "charges_of_unlike_sites_e": {"Ag1": 0.0, "Ag2": -0.03, "Ag3": -0.06}, "mean_basin_volumes_Å3": {"Cu": 12.5, "Ag": 17.0}}, "ground_state": {"method": "r²SCAN", "program": "our DFT code", "energy_above_hull_meV_per_atom": 57, "magnetic_order": "none"}, "notes_on_the_results": {"notes": ["The remaining notes are on the crystal's structure and ground state.", "Another structure of this formula, one from OQMD in space group P4/nmm, lies 14 meV per atom below the crystal."]}, "run_times": {"this_property": ["Our DFT code, r²SCAN single point with Bader charges (8 atoms, 864 k-points): 28 s on 16 vCPUs (Intel Xeon)."]}}